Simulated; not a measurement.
{"formula": "Ag2CdGeS4", "space_group": "Pmn2_1", "property": "point defect", "of": {"defect": "Ag vacancy"}, "method": {"name": "r²SCAN supercell at one k-point, searched from several starting structures in PBEsol, corrected for its size, and set against HSE06's band edges", "program": "VASP 6.6.1, with our DFT code for the band edges and the permittivity, and pydefect 0.10.1 for the correction", "known_error": "This sort of defect wasn't checked systematically, but donors' levels deeper than 0.1 eV were 0.4 eV from measured ones on average, and anion vacancies' 0.6 eV; formation energies were 0.5 eV off for Schottky and Frenkel pairs, nearly all in halides, and a like calculation of neutral oxygen vacancies was 0.8 eV off."}, "notes": ["Charges from +1 to −1 were calculated, in a supercell of 48 atoms whose images lie 9.7 Å apart. There, at one mean-value k-point, away from Γ, VASP relaxed eight defect structures with PBEsol, and then, with r²SCAN, the best at each charge that the defect held. A relaxation stops, often at its first step in the second functional, once it is predicted to gain under 4 meV more in the first or 8 meV in the second, and that gain is counted. One that runs out of steps may have up to 50 meV left. The size correction (after Kumagai and Oba) uses a static permittivity of 8.6 to 9.6 by axis.", "The remaining notes are on the crystal's structure and ground state.", "r²SCAN puts Cu's and Ag's filled d levels too high, so such a compound's gap is typically 0.6 to 1.1 eV too narrow, and can close."], "caution": "Some of these results are doubtful; see the notes after them.", "values": {"host_band_gap_eV": 1.76, "stable_charges": [1, 0, -1], "transition_levels": [{"charges": "+1/0", "above_valence_band_eV": 0.09, "below_conduction_band_eV": 1.67}, {"charges": "0/-1", "above_valence_band_eV": 0.11, "below_conduction_band_eV": 1.65, "kind": "shallow acceptor"}], "formation_energy_with_fermi_level_at_valence_band_top_eV": {"+1": 0.93, "0": 1.01, "-1": 1.12}, "formation_energy_with_fermi_level_in_mid_gap_eV": 0.25, "growth_for_these_energies": {"favours_the_defect": "most", "chemical_potentials_from_elements_at_0_K_eV": {"Ag": -0.36}, "in_equilibrium_with": ["elemental S", "solid GeS₂ from the Materials Project", "solid Cd₂GeS₄ (structure by analogy)"]}, "opposite_growth": {"chemical_potentials_from_elements_at_0_K_eV": {"Ag": 0.0}, "in_equilibrium_with": ["elemental Ag"], "adds_to_formation_energy_eV": 0.36}}, "structure": {"cell": {"a": 7.79, "b": 7.096, "c": 6.656}, "sites": [["Ag", "4b", 0.242, 0.1725, 0], ["Cd", "2a", 0, 0.3583, 0.4812], ["Ge", "2a", 0, 0.6734, 0.9847], ["S", "2a", 0, 0.3809, 0.8657], ["S", "2a", 0, 0.68, 0.319], ["S", "4b", 0.2317, 0.8308, 0.8778]], "relaxed_in": "r²SCAN", "starting_structure": "a calculated one from the Materials Project"}, "ground_state": {"method": "r²SCAN", "program": "our DFT code", "energy_above_hull_meV_per_atom": 0, "magnetic_order": "none"}, "notes_on_the_results": {"notes": ["Aligned by the mean electrostatic potential, HSE06's valence-band top lies 0.47 eV below r²SCAN's, and its conduction-band bottom 0.22 eV above r²SCAN's, whose gap is 1.07 eV with the supercell's settings. Unless it is said below, a deep level stays put while those edges move, so its depth changes by that edge's shift.", "The level (0/−1) is shallow: no deeper state of its hole was found by a search that began in PBEsol, and a hydrogen-like model with a calculated band mass of 0.68 free-electron masses binds it by roughly 0.11 eV.", "At a charge of −1, its 4 nearest S (at first 2.52 to 2.57 Å away) move about 0.15 Å inwards. At a charge of +1, one S atom nearby moves 1.0 Å, and then has 1 S at 2.08 Å and 1 Ge at 2.41 Å, while one other S atom moves 0.9 Å.", "With the Fermi level less than 0.63 eV below the conduction-band bottom its energy is below zero, so it would form until it had pushed the Fermi level back.", "The level (+1/0) lies so near the valence-band top that the charge +1 may not be stable. Only the nearest neighbours are listed, so longer bonds may be left out.", "Another form of this crystal is 3 meV per atom lower, so this one may be unstable to a distortion that this supercell can't hold."]}, "run_times": {"this_property": ["Our DFT code, r²SCAN single point (16 atoms, 36 k-points): 12 s on 4 vCPUs (AMD EPYC).", "Our DFT code, HSE06 single point (16 atoms, 54 k-points): 1.9 min on 16 vCPUs (AMD EPYC).", "Our DFT code, r²SCAN single point with band energies (16 atoms, 54 k-points, bands at 4 k-points): 22 s on 4 vCPUs (AMD EPYC).", "Our DFT code, r²SCAN DFPT Γ-point phonons, permittivity and Born charges with their ground state (16 atoms, 72 k-points, 294-point k-mesh for the density and further k-points of its own for the field's response): 6.5 min on 16 vCPUs (Intel Xeon).", "pydefect, finite-size charge corrections, 12 runs: 2 s each on 4 vCPUs, summing to 24 s.", "Its runs, timed or not, include those on the perfect crystal, and any on an element, but not those behind its hull of competing phases."]}}